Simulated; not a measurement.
{"formula": "Zr2Ni9In", "space_group": "P4/mmm", "property": "plasma frequency and Fermi velocity", "method": {"name": "r²SCAN", "program": "The DFT code and BoltzTraP2 26.3.1", "known_error": "In our tests on 28 metals, its plasma frequencies missed the measured ones by 13% in the median and were mostly too high, most of all in the magnets Fe and FeSn, at 1.7 and 2.6 times the measured."}, "notes": ["BoltzTraP2 interpolated the bands from 355 irreducible k-points. The sums over the Fermi surface are at 300 K, without spin–orbit coupling. The plasma frequency is Drude's, unscreened. All electrons are taken to have one mean free path λ, which isn't calculated. Correlations that make electrons heavier are left out.", "These are the figures of the magnetic order that is given, and can change much with that order."], "caution": "The crystal's structure or ground state is in some doubt; see the notes after the results.", "values": {"plasma_frequency_eV": 2.26, "rms_fermi_velocity_1e5_m_per_s": 2.27, "resistivity_times_mean_free_path_1e-16_ohm_m2": 28.2, "lowest_plasma_frequency_eV": 2.08, "highest_plasma_frequency_eV": 2.35, "resistivity_times_mean_free_path_along_best_axis_1e-16_ohm_m2": 26.3, "resistivity_times_mean_free_path_along_worst_axis_1e-16_ohm_m2": 32.8, "spin_polarisation_of_current_percent": 6}, "structure": {"cell": {"a": 3.713, "c": 11.081}, "sites": [["Zr", "2g", 0, 0, 0.3308], ["Ni", "1c", 0.5, 0.5, 0], ["Ni", "2e", 0, 0.5, 0.5], ["Ni", "2h", 0.5, 0.5, 0.3325], ["Ni", "4i", 0, 0.5, 0.1664], ["In", "1a", 0, 0, 0]], "relaxed_in": "r²SCAN", "starting_structure": "a calculated one from the Alexandria database"}, "ground_state": {"method": "r²SCAN", "program": "dft", "energy_above_hull_meV_per_atom": 42, "magnetic_order": "ferromagnetic", "kind_of_order_is_decided_in_this_method": false}, "notes_on_the_results": {"notes": ["The plasma frequency is 2.35 eV in the ab plane and 2.08 along c, with a root mean square of 2.26.", "The resistivity times λ is 26.3 × 10⁻¹⁶ Ω m² in the ab plane and 32.8 along c, with a harmonic mean of 28.2.", "The mean plasma frequency is 1.65 eV for the majority spin and 1.55 eV for the minority spin, which add in squares. In these sums the two spins have 0.07 and 0.41 states per eV and atom, with root-mean-square velocities of 4.38 and 1.68 × 10⁵ m/s. With one relaxation time, the current's spin polarisation is 6%, in favour of the majority spin.", "The remaining notes are on the crystal's structure and ground state.", "The magnetic order is undecided, since the lowest states are too close to rank with confidence. DFT often gives a metal weak moments that the real one lacks, so this one's may not be real."]}, "run_times": {"this_property": ["r²SCAN single point with band energies, 5 runs (12 atoms, 588 k-points, spin-polarised): from 18 s (bands at 60 k-points) to 42 s (bands at 320 k-points) on 16 vCPUs, summing to 2.5 min.", "BoltzTraP2, band interpolation and Boltzmann transport, 3 runs (12 atoms, 20 bands): from 6 s (60 irreducible k-points) to 8 s (355 irreducible k-points) on 4 vCPUs (AMD EPYC), summing to 21 s.", "Together these used 42 vCPU-minutes."]}}